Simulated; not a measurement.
{"material": "amorphous SiO₂/largely crystalline HfO₂ with an oxide layer of 75% Zr and 25% La", "family": "dipole layers between amorphous silica and largely crystalline hafnia", "design": {"dopant": "La", "codopant": "Zr", "share": 75}, "added_cations_1e14_per_cm2": {"La": 1.81, "Zr": 5.44}, "method": "Learned potentials made this structure. NEP89 quenched the two films, and PET-MAD relaxed them, and then, with every mass set to 25 u, melted the middle of the stack at 5000 K, held it at 3200 K for 4.5 ps, cooled it to 1400 K in 9 ps and then to 100 K, and relaxed it. r²SCAN at 500 eV (PAW, Γ point, dipole correction) then relaxed it for up to 12 steps, towards 0.12 eV/Å. Atoms tagged 0 stayed where the potentials put them, and those tagged 2 moved as one body. The undoped stacks' and crystalline oxides' values were calculated beforehand in the DFT code, with the same PAW files. A threshold shift is the vacuum step of a blank, which is the same stack with a layer of HfO₂, less this stack's.", "check_against_measurements": "This method missed its check: for six elements, differences between mean shifts were 0.32 V off, where 0.25 was allowed and predicting no change gives 0.44. That supports a large change's direction, and not its size. The other quantities are unchecked. No measured shift was compared for Zr.", "limits": "There is no silicon channel, gate metal or fixed charge, and the layer was put at the interface by hand. The potentials have no explicit long-range electrostatics. PET-MAD's energies favour large dipoles more than r²SCAN's do, so it probably exaggerates differences between layers. The slab's free faces can set its gap. The melt's height is fixed by an assumed volume for each oxide, which the added thickness mostly repeats.", "note": "This is one small glass. Its step scatters from glass to glass by 0.6 to 1.2 V, depending on the layer, so only the mean of many is a prediction. A state's shares are as the DFT code divides it among the atoms, and another division would give other shares.", "zero_of_the_shifts": "The blank only adds HfO₂ to HfO₂, which should shift nothing, yet its vacuum step lies 0.26 ± 0.05 V from that of the stack with no layer, for an unknown cause. So the zero of these shifts is unsure by about that much, and those from the blank were mostly more negative than the measured ones. This layer's mean shift is negative from the blank and positive from the stack with no layer, so the calculation doesn't show which way it moves a threshold.", "threshold_shift_of_all_cells_V": {"mean": -0.254, "standard_error": 0.067, "cells": 128, "mean_from_the_stack_with_no_layer": 0.01}, "r2SCAN": {"vacuum_step_hafnia_less_silica_eV": -2.223, "slab_gap_eV": 3.407, "highest_filled_state_shares": {"O": 0.94, "Si": 0.03, "Hf": 0.01, "La": 0.02, "Zr": 0.0}, "lowest_empty_state_shares": {"O": 0.39, "Si": 0.0, "Hf": 0.6, "La": 0.0, "Zr": 0.0}, "threshold_shift_V": 0.546, "largest_force_left_eV_per_angstrom": 0.058, "dopants": {"La": {"effective_coordination_number": 4.22, "oxygen_bond_angstrom": 2.385, "share_of_its_oxygens_on_Si": 0.38, "share_of_its_oxygens_on_Hf": 0.25}, "Zr": {"effective_coordination_number": 5.06, "oxygen_bond_angstrom": 2.062, "share_of_its_oxygens_on_Si": 0.31, "share_of_its_oxygens_on_Hf": 0.54}}, "Si_O_Si_bridges": 41, "oxygens_on_one_Si": 14, "O_O_bonds": 0}, "structure_from_the_learned_potentials": {"cell_angstrom": [10.5, 10.5, 29.0], "elements": "O O O O Si O O Si Si Si O O Si O O O O Si Si O O O O O Si Si O Si O O O O O Si Si Si O Si Si Si Si O O O O O O Si O O O O O O O O O O Si Si Si O O Si O O Si O O O Si O O O Hf O O Hf O O O Hf O O Hf O Hf Hf O O O O Hf Hf Hf O O O Hf Hf O O O O O O O Hf Hf Hf Hf O O Hf Hf O O O O Hf O O Hf Hf O Hf O Hf O O O Hf O O O O O O Hf O O O O O O O O O O O La O O O O O O Zr Zr Zr O O Zr Zr La Zr O", "tags": "01001011111001110110111010011010100000000111001001101010000100000110111021211212122221222112111221122222221111111222111112112112121212122222121111111111111111111111111", "positions_angstrom": [[6.782, 2.084, 7.372], [10.194, 8.136, 10.483], [2.41, 1.189, 8.17], [6.141, 0.869, 5.133], [0.255, 8.761, 16.817], [6.708, 7.78, 6.401], [5.097, 8.548, 11.585], [10.408, 1.925, 10.839], [10.391, 4.902, 9.679], [6.48, 7.783, 11.964], [1.988, 3.419, 12.205], [4.824, 8.987, 5.254], [7.979, 6.825, 6.819], [7.768, 1.948, 11.804], [5.138, 5.722, 9.844], [1.289, 5.266, 10.472], [10.348, 5.186, 8.054], [2.392, 0.456, 9.578], [8.846, 7.398, 9.825], [9.706, 1.882, 7.775], [1.351, 1.313, 10.455], [1.999, 9.068, 12.125], [9.145, 5.826, 10.159], [5.014, 4.557, 7.57], [6.265, 1.989, 11.267], [10.426, 5.354, 6.439], [1.465, 5.712, 5.987], [2.544, 4.44, 11.118], [2.077, 9.395, 9.225], [2.702, 5.34, 8.265], [10.133, 3.37, 10.171], [10.083, 3.88, 5.883], [10.496, 1.869, 12.49], [9.359, 0.531, 8.609], [7.016, 2.098, 5.76], [4.957, 0.007, 5.861], [5.346, 5.989, 5.311], [6.513, 0.741, 8.229], [1.21, 9.049, 7.893], [5.143, 7.518, 5.921], [9.977, 2.309, 6.228], [7.576, 7.898, 10.736], [9.509, 4.541, 16.468], [0.704, 7.232, 12.972], [9.336, 6.486, 5.944], [7.905, 10.429, 8.248], [3.746, 0.466, 10.378], [2.366, 6.455, 7.138], [0.948, 1.643, 5.894], [6.897, 8.444, 13.416], [6.179, 1.336, 9.734], [7.331, 5.355, 7.008], [9.381, 9.481, 16.445], [8.602, 1.874, 5.42], [3.449, 3.779, 9.905], [1.222, 7.476, 7.683], [6.362, 3.542, 5.359], [3.753, 7.246, 6.784], [2.174, 0.802, 6.574], [5.249, 5.124, 11.382], [5.979, 4.816, 6.289], [10.334, 9.829, 8.168], [5.356, 10.391, 7.458], [4.13, 4.898, 8.886], [1.809, 9.721, 6.545], [3.694, 5.289, 11.936], [1.471, 2.258, 13.186], [3.577, 0.885, 5.753], [9.404, 0.845, 10.177], [5.752, 3.575, 11.37], [0.357, 8.516, 11.978], [8.545, 7.534, 8.139], [7.616, 5.531, 22.041], [5.86, 6.932, 20.175], [2.365, 6.65, 22.337], [3.994, 9.688, 18.164], [9.242, 4.225, 19.909], [9.367, 1.398, 22.339], [2.276, 9.495, 19.957], [7.614, 8.057, 21.849], [5.499, 0.081, 16.149], [4.115, 4.066, 23.437], [4.106, 2.81, 21.854], [5.865, 8.023, 23.8], [2.364, 1.401, 22.339], [1.332, 8.439, 15.69], [5.867, 6.649, 22.332], [4.114, 9.316, 23.435], [2.368, 5.216, 23.867], [2.54, 0.803, 16.375], [0.709, 9.891, 18.014], [0.612, 8.056, 21.851], [7.551, 8.355, 19.721], [2.452, 0.561, 18.43], [4.195, 3.054, 19.764], [5.868, 5.215, 23.861], [0.613, 2.807, 21.856], [7.507, 4.389, 18.062], [8.079, 3.02, 16.44], [5.866, 1.399, 22.337], [9.366, 2.771, 23.809], [2.362, 8.023, 23.807], [5.865, 10.463, 23.864], [2.366, 10.465, 23.865], [4.114, 0.284, 22.045], [7.614, 2.807, 21.853], [4.207, 4.452, 18.036], [9.233, 5.665, 18.439], [7.566, 3.011, 19.741], [0.627, 3.183, 19.819], [4.022, 8.365, 19.74], [7.45, 9.728, 18.128], [5.782, 9.44, 19.921], [0.615, 9.312, 23.436], [7.616, 9.311, 23.434], [9.366, 10.462, 23.866], [9.67, 1.89, 16.768], [2.197, 4.979, 16.5], [5.882, 4.225, 19.957], [9.131, 0.328, 18.108], [9.417, 6.916, 20.154], [7.616, 0.282, 22.047], [2.52, 5.593, 18.526], [5.87, 5.728, 18.466], [9.364, 8.02, 23.803], [0.554, 8.408, 19.778], [2.211, 6.948, 20.084], [7.617, 4.065, 23.434], [5.914, 1.657, 20.178], [9.364, 5.214, 23.863], [1.254, 2.327, 18.111], [0.616, 4.064, 23.44], [2.37, 1.687, 20.229], [5.864, 2.774, 23.805], [7.594, 6.966, 18.228], [0.616, 0.28, 22.046], [0.617, 5.529, 22.047], [2.364, 2.774, 23.811], [9.367, 6.648, 22.334], [4.107, 8.059, 21.851], [9.429, 1.694, 19.912], [4.114, 5.533, 22.046], [9.329, 9.484, 19.767], [2.508, 4.23, 20.002], [4.337, 3.062, 15.18], [5.461, 0.996, 12.359], [0.618, 4.818, 18.47], [7.418, 1.784, 18.015], [5.758, 5.871, 16.351], [3.707, 6.657, 14.668], [8.253, 0.497, 13.384], [4.089, 6.975, 18.247], [7.58, 2.251, 14.816], [4.181, 1.758, 18.258], [9.896, 9.568, 12.697], [2.657, 1.155, 13.364], [1.086, 2.867, 14.635], [4.103, 4.902, 15.756], [3.944, 1.043, 15.15], [0.73, 3.445, 16.469], [6.18, 6.165, 12.206], [0.171, 7.449, 17.873], [2.264, 7.929, 14.012], [5.713, 0.331, 18.314], [5.601, 8.22, 15.333], [3.958, 10.096, 12.099], [3.868, 9.41, 14.197]]}, "structure_after_r2SCAN": {"cell_angstrom": [10.5, 10.5, 29.0], "elements": "O O O O Si O O Si Si Si O O Si O O O O Si Si O O O O O Si Si O Si O O O O O Si Si Si O Si Si Si Si O O O O O O Si O O O O O O O O O O Si Si Si O O Si O O Si O O O Si O O O Hf O O Hf O O O Hf O O Hf O Hf Hf O O O O Hf Hf Hf O O O Hf Hf O O O O O O O Hf Hf Hf Hf O O Hf Hf O O O O Hf O O Hf Hf O Hf O Hf O O O Hf O O O O O O Hf O O O O O O O O O O O La O O O O O O Zr Zr Zr O O Zr Zr La Zr O", "tags": "01001011111001110110111010011010100000000111001001101010000100000110111021211212122221222112111221122222221111111222111112112112121212122222121111111111111111111111111", "positions_angstrom": [[6.782, 2.084, 7.372], [10.214, 8.083, 10.373], [2.41, 1.189, 8.17], [6.141, 0.869, 5.133], [0.128, 8.616, 16.56], [6.708, 7.78, 6.401], [5.096, 8.428, 11.443], [10.369, 1.897, 10.817], [10.371, 4.866, 9.666], [6.475, 7.698, 11.878], [2.013, 3.327, 12.135], [4.824, 8.987, 5.254], [7.979, 6.825, 6.819], [7.752, 1.908, 11.777], [5.147, 5.686, 9.861], [1.275, 5.216, 10.456], [10.348, 5.186, 8.054], [2.378, 0.452, 9.565], [8.853, 7.348, 9.782], [9.706, 1.882, 7.775], [1.314, 1.288, 10.423], [2.013, 8.95, 11.988], [9.122, 5.781, 10.152], [5.014, 4.557, 7.57], [6.244, 1.935, 11.268], [10.426, 5.354, 6.439], [1.465, 5.712, 5.987], [2.534, 4.386, 11.076], [2.092, 9.388, 9.214], [2.702, 5.34, 8.265], [10.094, 3.338, 10.152], [10.083, 3.88, 5.883], [10.48, 1.805, 12.455], [9.359, 0.531, 8.609], [7.016, 2.098, 5.76], [4.957, 0.007, 5.861], [5.346, 5.989, 5.311], [6.513, 0.741, 8.229], [1.21, 9.049, 7.893], [5.143, 7.518, 5.921], [9.977, 2.309, 6.228], [7.589, 7.843, 10.695], [9.371, 4.433, 16.216], [0.697, 7.111, 12.818], [9.336, 6.486, 5.944], [7.905, 10.429, 8.248], [3.738, 0.49, 10.352], [2.366, 6.455, 7.138], [0.948, 1.643, 5.894], [6.892, 8.4, 13.307], [6.157, 1.32, 9.727], [7.331, 5.355, 7.008], [9.275, 9.371, 16.16], [8.602, 1.874, 5.42], [3.455, 3.75, 9.871], [1.222, 7.476, 7.683], [6.362, 3.542, 5.359], [3.753, 7.246, 6.784], [2.174, 0.802, 6.574], [5.229, 5.061, 11.387], [5.979, 4.816, 6.289], [10.334, 9.829, 8.168], [5.356, 10.391, 7.458], [4.13, 4.898, 8.886], [1.809, 9.721, 6.545], [3.666, 5.245, 11.92], [1.488, 2.136, 13.073], [3.577, 0.885, 5.753], [9.373, 0.804, 10.181], [5.699, 3.507, 11.418], [0.379, 8.426, 11.858], [8.545, 7.534, 8.139], [7.496, 5.338, 21.768], [5.747, 6.744, 19.921], [2.244, 6.457, 22.065], [3.898, 9.505, 17.929], [9.124, 4.046, 19.643], [9.246, 1.206, 22.066], [2.154, 9.307, 19.69], [7.494, 7.864, 21.576], [5.446, -0.104, 15.972], [3.994, 3.874, 23.165], [3.986, 2.617, 21.582], [5.745, 7.83, 23.528], [2.244, 1.208, 22.066], [1.266, 8.297, 15.503], [5.746, 6.456, 22.06], [3.994, 9.123, 23.163], [2.247, 5.023, 23.595], [2.45, 0.547, 16.133], [0.573, 9.728, 17.772], [0.491, 7.864, 21.579], [7.449, 8.178, 19.459], [2.346, 0.37, 18.152], [4.066, 2.864, 19.492], [5.748, 5.022, 23.588], [0.493, 2.614, 21.584], [7.382, 4.217, 17.834], [7.949, 2.879, 16.202], [5.746, 1.206, 22.065], [9.245, 2.579, 23.536], [2.242, 7.83, 23.534], [5.745, 10.27, 23.591], [2.246, 10.272, 23.592], [3.994, 0.091, 21.773], [7.494, 2.614, 21.581], [4.093, 4.268, 17.797], [9.106, 5.491, 18.16], [7.448, 2.836, 19.485], [0.511, 3.008, 19.557], [3.906, 8.184, 19.474], [7.354, 9.548, 17.883], [5.677, 9.246, 19.68], [0.494, 9.119, 23.163], [7.495, 9.118, 23.162], [9.246, 10.269, 23.593], [9.555, 1.78, 16.545], [2.098, 4.864, 16.277], [5.758, 4.031, 19.718], [9.016, 0.176, 17.85], [9.296, 6.741, 19.894], [7.496, 0.089, 21.774], [2.413, 5.414, 18.286], [5.758, 5.533, 18.232], [9.244, 7.827, 23.531], [0.427, 8.234, 19.511], [2.089, 6.77, 19.823], [7.496, 3.872, 23.161], [5.795, 1.466, 19.92], [9.244, 5.021, 23.59], [1.171, 2.171, 17.851], [0.496, 3.871, 23.168], [2.261, 1.5, 19.963], [5.744, 2.582, 23.533], [7.47, 6.798, 17.969], [0.496, 0.088, 21.773], [0.497, 5.336, 21.774], [2.244, 2.581, 23.538], [9.247, 6.455, 22.061], [3.986, 7.866, 21.579], [9.32, 1.513, 19.66], [3.994, 5.34, 21.774], [9.216, 9.321, 19.524], [2.39, 4.048, 19.757], [4.25, 2.898, 14.986], [5.471, 0.871, 12.318], [0.5, 4.653, 18.223], [7.308, 1.614, 17.773], [5.684, 5.66, 16.132], [3.676, 6.535, 14.513], [8.206, 0.312, 13.24], [3.982, 6.793, 17.989], [7.387, 2.033, 14.662], [4.077, 1.577, 17.983], [9.94, 9.466, 12.611], [2.644, 1.006, 13.212], [1.154, 2.738, 14.531], [4.005, 4.74, 15.531], [3.905, 0.88, 14.98], [0.604, 3.354, 16.274], [6.176, 6.099, 12.206], [-0.004, 7.3, 17.603], [2.249, 7.8, 13.851], [5.617, 0.148, 18.088], [5.569, 8.046, 15.184], [3.971, 9.977, 11.98], [3.848, 9.271, 14.042]]}, "run_times": ["melt and quench of 2 cells with the learned potential PET-MAD, 64 runs (167 atoms): 2,457 to 5,868 s each on 4 vCPUs (AMD EPYC, Intel Xeon).", "r²SCAN relaxation, 128 runs (167 atoms): 83 to 925 s each on 16 vCPUs (AMD EPYC, Intel Xeon).", "HSE06 single point, 4 runs (167 atoms): 431 to 597 s each on 16 vCPUs (AMD EPYC)."]}